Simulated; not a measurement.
{"formula": "Lu2CoB6", "space_group": "Pbam", "property": "orbital make-up of the electronic states", "method": {"name": "r²SCAN, with Löwdin's projections of the states", "program": "our DFT code", "known_error": "In our tests on 61 crystals, our DFT code and VASP agreed within 0.05 eV on a centre and 1 point on a share nine times in ten, but another choice of orbitals often changes a share by 10 to 60% of itself, and typically moves a centre by 0.1 eV, or by 0.3 for an early metal's d and 0.7 for a metal's p."}, "notes": ["Our DFT code projects the states on free atoms' orbitals, made orthogonal by Löwdin's method, and our own script averages over energy, so counts and shares are approximate.", "A shell's centre is the mean energy of the middle 80% of its filled states, over all its element's atoms, and its marks are the means around their 10% and 90% points. Its count includes its share of the bonds, so a formally empty shell has one too.", "Energies are from the Fermi level, and states are counted down to −12 eV, or −17 for Lu 5d and B 2p. A shell may have gaps between its marks, so its centre is a mean and needn't be a level. Weight in a distant band can pull a mark far out, and the centre too.", "Densities of states are of both spins, and are converged to about 5%, except beside narrow peaks and in dips. Those at the Fermi level are averaged over about 0.1 eV, so beside a steep edge they take in its tail.", "The rest of the states lies in shells that aren't named, such as most elements' outer s, or in no orbital, as between the atoms. Most metals' empty p shells aren't projected on, so their neighbours' counts and shares take in part of that weight.", "The d shell of Lu is wide enough to take in part of the neighbours' states, so its weight in the filled states and at the Fermi level can be too high.", "r²SCAN puts Lu's filled 4f levels too high, so their centre is too shallow.", "These states are calculated without spin–orbit coupling, which would split Lu 4f.", "The remaining notes are on the crystal's structure and ground state.", "r²SCAN can give a metal moments that are too large, or that the real one lacks, and can choose the wrong order."], "values": {"filled_shells": {"Lu 5d": {"electrons_per_atom": 2.2, "centre_eV": -4.3, "lower_mark_eV": -10.0, "upper_mark_eV": -1.0}, "Lu 4f": {"electrons_per_atom": 14.0, "centre_eV": -4.13, "lower_mark_eV": -4.5, "upper_mark_eV": -3.7}, "Co 3d": {"electrons_per_atom": 7.7, "centre_eV": -2.53, "lower_mark_eV": -4.7, "upper_mark_eV": -1.0}, "B 2p": {"electrons_per_atom": 2.5, "centre_eV": -4.38, "lower_mark_eV": -9.1, "upper_mark_eV": -1.5}}, "states_at_the_fermi_level_per_eV_per_atom": 0.21, "mean_states_per_eV_per_atom_in_ranges_from_the_fermi_level": {"−1.5 to 0 eV": 0.27, "−0.3 to 0 eV": 0.18, "0 to 0.3 eV": 0.21, "0 to 1.5 eV": 0.24}, "shares_at_the_fermi_level_percent": {"B 2p": 37, "Co 3d": 29, "Lu 5d": 29, "Lu 4f": 1, "the rest": 4}, "states_at_the_fermi_level_per_eV_per_atom_of_its_element": {"Lu 5d": 0.27, "Lu 4f": 0.007, "Co 3d": 0.54, "B 2p": 0.11}}, "structure": {"cell": {"a": 8.957, "b": 11.308, "c": 3.481}, "sites": [["Lu", "4g", 0.0566, 0.1299, 0], ["Lu", "4g", 0.1757, 0.415, 0], ["Co", "4g", 0.14, 0.6798, 0], ["B", "4h", 0.0154, 0.2888, 0.5], ["B", "4h", 0.0531, 0.5662, 0.5], ["B", "4h", 0.1058, 0.9714, 0.5], ["B", "4h", 0.1338, 0.8162, 0.5], ["B", "4h", 0.2066, 0.2369, 0.5], ["B", "4h", 0.2524, 0.0818, 0.5]], "relaxed_in": "r²SCAN", "starting_structure": "a measured one from the Crystallography Open Database"}, "ground_state": {"method": "r²SCAN", "program": "our DFT code", "energy_above_hull_meV_per_atom": 0, "magnetic_order": "ferromagnetic"}, "notes_on_the_results": {"notes": ["Within 1.5 eV of the Fermi level the density of states, per eV and atom and averaged over about 0.1 eV, is highest (0.57) at the lower end of that range. Within 1.5 eV of the Fermi level it is lowest (0.15) at −0.30 eV."]}, "run_times": {"this_property": ["Our DFT code, r²SCAN single point with density of states (36 atoms, 160 k-points, 912-point k-mesh for the density of states, spin-polarised): 8.6 min on 16 vCPUs (AMD EPYC)."]}}